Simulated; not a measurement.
{"property": "how strain changes a hop's barrier", "host": "polar orthorhombic HfO2", "formula": "HfO2", "defect": "an interstitial B", "symbol": "B_i", "method": "Plane-wave PAW DFT, in a supercell of 144 sites with one k-point away from Γ, Gaussian smearing of 0.01 eV and no symmetry, at 0 K and without vibrations, dispersion or spin–orbit coupling. The starts are the lowest form and the highest saddle of the lowest path for long-range travel that a search with elastic bands had found in r²SCAN, without strain and with an older build. r²SCAN relaxed the atoms to 0.005 eV/Å without strain, and to 0.01 at each strain of the series. The saddle, to twice those forces, came from a minimum-mode search that tested its curvature and order once but not its ends, and was mostly followed by relaxations across that mode and our own Newton steps along it. HSE06 and PBEsol each moved the atoms again, without strain. Each method has its own lattice and elastic constants, and its cutoff's middle is 570 eV in r²SCAN, 510 eV in HSE06 and 510 eV in PBEsol. Each relaxed cell was searched for lower electronic states. A strained one starts from the unstrained structure and magnetic order, so another form may come lower under strain. Dipoles come from the stress less the perfect supercell's, averaged over the defect's own symmetry. Charged formation energies have Kumagai and Oba's correction, with r²SCAN's static permittivity and its slope in the strain. Their dipoles take the band edge's own slope, in place of the program's estimated offset. A barrier is a plain difference of energies.", "known_error": "This kind missed its check against measurements. The main methods missed five measured migration volumes, all small, by 93% of their mean size on average. Only one was in a host with a gap, germanium, where r²SCAN has the right sign but over twice the size. No saddle's anisotropy was checked. A migration volume can depend on the supercell's size, mostly in oxides and Ge. In r²SCAN a larger supercell changed 13 of 77 migration volumes by over 10% and 0.5 Å³, with a median of 19% among those. Ten of them were among the 32 in oxides, and two among the five in Ge.", "definitions": "Strain and stress are positive in tension. The conventional cell's a lies along x and its b in the plane of x and y, and tensors are listed as xx, yy, zz, yz, xz and xy. The elastic dipole is minus the formation energy's slope in the strain, with the atoms' chemical potentials fixed. The relaxation volume is that energy's slope in the pressure, where 1 Å³ is 6.24 meV/GPa. It's the crystal's change of volume at a fixed number of sites. An atom's listed neighbours are only its nearest, and may leave out bonds that are over about a tenth longer. A charged defect's values depend on where its electrons go, and have the Fermi level tied to the valence band's top unless they name the conduction band. Where a strain splits either edge, dipoles and slopes take its mean. The barrier is the saddle's energy over the lowest form's, which needn't lie beside it, and leaves out the defect's formation. The migration dipole is the saddle's less the mean over the lowest form's orientations, and a positive migration volume means that pressure raises the barrier. Under biaxial strain the crystal is a film on the named plane with a free face, and under uniaxial stress a bar along the named direction with free sides, both by linear elasticity.", "notes": ["Another saddle on the path lay within 0.15 eV of this one, and could become the highest under strain.", "Another form lay within 0.15 eV of the lowest, and could fall below it under strain.", "This charge needn't be the stable one at a given Fermi level.", "Without strain, one such path runs only along one line, or any equivalent one, and the search found none as low that spreads further."], "host_crystal": {"space_group": "Pca2_1", "a_b_c_Å": {"r²SCAN": [5.246, 5.03, 5.059], "HSE06": [5.245, 5.034, 5.061], "PBEsol": [5.228, 5.018, 5.042]}, "volume_per_atom_Å3": {"r²SCAN": 11.12, "HSE06": 11.14, "PBEsol": 11.02}, "bulk_modulus_GPa": {"r²SCAN": 223, "HSE06": 222, "PBEsol": 222}, "elastic_constants_in_r²SCAN_GPa": {"C11": 391, "C12": 149, "C13": 112, "C22": 419, "C23": 134, "C33": 411, "C44": 98, "C55": 94, "C66": 138}, "band_gap_eV": {"r²SCAN": 4.94, "HSE06": 6.09, "PBEsol": 4.34}, "gap_under_pressure_meV_per_GPa": {"r²SCAN": 11.1, "HSE06": 8.8, "PBEsol": 11.4}}, "lowest_form": {"charge": 3, "net_spin_μB": 0, "structure_in_r²SCAN": {"point_group_within_0.1_Å": "1", "in_words": "One B lies between the sites, with 3 O at 1.36 to 1.38 Å. The host's other largest moves are O by 0.36 Å, Hf by 0.34 Å and Hf by 0.32 Å.", "nearest_atoms_Å": ["B 0.00 0.00 0.00", "O 0.99 0.92 0.20", "O -1.30 0.37 0.09", "O 0.35 -1.26 -0.42", "Hf -1.14 -0.73 -2.04", "Hf 2.22 -0.75 0.93"]}, "Bader_charges_and_volumes_in_r²SCAN": "B +2.39 e and 1.3 Å³; the perfect host's Hf +2.74 e and 9.8 Å³; the perfect host's O -1.37 e and 11.8 Å³", "elastic_dipole_eV": {"r²SCAN": [18.5, 4.7, 12.3, 5.4, 2.3, -0.5], "HSE06": [19.3, 5.0, 12.9, 5.5, 2.3, -0.6], "PBEsol": [17.6, 4.1, 10.8, 5.2, 2.1, -0.4]}, "relaxation_volume_Å3": {"r²SCAN": 8.9, "HSE06": 9.4, "PBEsol": 7.9}, "relaxation_volume_with_the_Fermi_level_at_the_conduction_band_Å3": {"r²SCAN": 14.2, "HSE06": 13.7, "PBEsol": 13.4}}, "saddle": {"charge": 3, "net_spin_μB": 0, "structure_in_r²SCAN": {"point_group_within_0.1_Å": "1", "in_words": "One B lies between the sites, with 3 O at 1.38 to 1.40 Å. The host's other largest moves are O by 0.57 Å, O by 0.55 Å and Hf by 0.32 Å.", "nearest_atoms_Å": ["B 0.00 0.00 0.00", "O -0.48 0.80 1.01", "O 0.11 -1.35 0.32", "O 0.72 0.65 -1.00", "Hf 2.00 -1.03 -0.86"]}, "Bader_charges_and_volumes_in_r²SCAN": "B +2.38 e and 1.3 Å³", "elastic_dipole_eV": {"r²SCAN": [17.9, 4.1, 9.4, -2.9, -3.7, -5.8], "HSE06": [18.5, 4.7, 10.2, -3.0, -3.8, -5.7], "PBEsol": [17.7, 3.7, 9.0, -2.7, -3.6, -5.3]}, "relaxation_volume_Å3": {"r²SCAN": 7.8, "HSE06": 8.5, "PBEsol": 7.4}, "relaxation_volume_with_the_Fermi_level_at_the_conduction_band_Å3": {"r²SCAN": 13.2, "HSE06": 12.7, "PBEsol": 12.9}}, "hop": {"largest_moves_between_its_ends": "B by (-1.0, -0.1, -0.8) Å", "barrier_eV": {"r²SCAN": 0.74, "HSE06": 0.71, "PBEsol": 0.65}, "migration_dipole_eV": {"r²SCAN": [-0.6, -0.6, -2.9, -2.9, -3.7, -5.8], "HSE06": [-0.8, -0.3, -2.7, -3.0, -3.8, -5.7], "PBEsol": [0.1, -0.4, -1.8, -2.7, -3.6, -5.3]}, "migration_volume_Å3": {"r²SCAN": -1.0, "HSE06": -0.9, "PBEsol": -0.5}, "slopes_of_the_barrier": {"meV_per_%_of_biaxial_strain": {"(0 0 1)": {"r²SCAN": -5, "HSE06": -5, "PBEsol": -8}}, "meV_per_%_of_strain_under_uniaxial_stress": {"[1 0 0]": {"r²SCAN": -1, "HSE06": 3, "PBEsol": -6}}}, "classical_rates_with_an_assumed_prefactor_of_1e13_per_s": {"at_400_°C": {"log10_of_hops_per_s": {"r²SCAN": 7.4, "HSE06": 7.6, "PBEsol": 8.1}, "factor_at_1_GPa_of_pressure": {"r²SCAN": 1.1, "HSE06": 1.1, "PBEsol": 1.1}, "range_of_the_methods_in_decades": 0.7}}}, "agreement_of_the_methods": "Each of the defect's volumes and slopes has 3 methods. Of the 6 that aren't close to zero, they agree on every sign, and their range is a median 14% of the largest size.", "series_in_r²SCAN": {"hydrostatic_pressure": {"volume_change_%": [-1.5, 0.0, 1.5], "pressure_GPa": [3.49, 0.0, -3.19], "lowest_form": {"mean_distance_from_B_to_its_3_nearest_O_Å": [1.365, 1.366, 1.367]}, "saddle": {"mean_distance_from_B_to_its_3_nearest_O_Å": [1.385, 1.388, 1.391]}, "barrier_eV": [0.725, 0.743, 0.767]}, "biaxial_strain_on_(0 0 1)": {"strain_%": [-2.0, -1.0, 0.0, 1.0, 2.0], "stress_GPa": [-10.48, -5.03, 0.0, 4.53, 8.4], "volume_change_per_unit_strain": 1.4, "lowest_form": {"mean_distance_from_B_to_its_3_nearest_O_Å": [1.361, 1.364, 1.366, 1.368, 1.369]}, "saddle": {"mean_distance_from_B_to_its_3_nearest_O_Å": [1.386, 1.386, 1.388, 1.389, 1.39]}, "barrier_eV": [0.745, 0.747, 0.743, 0.738, 0.737]}, "uniaxial_stress_along_[1 0 0]": {"strain_%": [-1.0, 0.0, 1.0], "stress_GPa": [-3.38, 0.0, 3.15], "volume_change_per_unit_strain": 0.52, "lowest_form": {"mean_distance_from_B_to_its_3_nearest_O_Å": [1.365, 1.366, 1.367]}, "saddle": {"mean_distance_from_B_to_its_3_nearest_O_Å": [1.386, 1.388, 1.39]}, "barrier_eV": [0.745, 0.743, 0.744]}}, "run_times": ["r²SCAN relaxation and search for lower states of the perfect supercell, in the DFT code (144 atoms): 171 s on 16 vCPUs (AMD EPYC).", "r²SCAN relaxation and search for lower states, in the DFT code (145 atoms): 146 s on 16 vCPUs (AMD EPYC).", "r²SCAN relaxations and searches for lower states under strain of the perfect supercell, in the DFT code, 3 runs (144 atoms): 252 to 462 s each on 16 vCPUs (AMD EPYC).", "r²SCAN relaxations and searches for lower states under strain, in the DFT code (145 atoms): 968 s on 16 vCPUs (AMD EPYC).", "r²SCAN saddle search and search for lower states, in the DFT code (145 atoms): 436 s on 16 vCPUs (AMD EPYC).", "r²SCAN saddle searches and searches for lower states under strain, in the DFT code (145 atoms): 1,213 s on 16 vCPUs (AMD EPYC).", "HSE06 relaxation and search for lower states of the perfect supercell, in the DFT code (144 atoms): 43 s on one H200.", "HSE06 relaxation and search for lower states, in the DFT code (145 atoms): 42 s on one H200.", "HSE06 saddle search and search for lower states, in the DFT code (145 atoms): 44 s on one H200.", "PBEsol relaxation and search for lower states of the perfect supercell, in the DFT code (144 atoms): 105 s on 8 vCPUs (AMD EPYC).", "PBEsol relaxation and search for lower states, in the DFT code (145 atoms): 118 s on 8 vCPUs (AMD EPYC).", "PBEsol saddle search and search for lower states, in the DFT code (145 atoms): 157 s on 8 vCPUs (AMD EPYC)."]}